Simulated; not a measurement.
{"formula": "Y2Fe2Ni15", "space_group": "R-3m", "property": "plasma frequency and Fermi velocity", "method": {"name": "r²SCAN", "program": "The DFT code and BoltzTraP2 26.3.1", "known_error": "In our tests on 28 metals, its plasma frequencies missed the measured ones by 13% in the median and were mostly too high, most of all in the magnets Fe and FeSn, at 1.7 and 2.6 times the measured."}, "notes": ["BoltzTraP2 interpolated the bands from 2128 irreducible k-points. The sums over the Fermi surface are at 300 K, without spin–orbit coupling. The plasma frequency is Drude's, unscreened. All electrons are taken to have one mean free path λ, which isn't calculated. Correlations that make electrons heavier are left out.", "These are the figures of the magnetic order that is given, and can change much with that order.", "The remaining notes are on the crystal's structure and ground state.", "r²SCAN puts the magnetic metals Cr, Fe and Co too low in energy beside many of their compounds, so one that has been made can seem unstable, most of all where that element is among its competing phases.", "r²SCAN can give a metal moments that are too large, or that the real one lacks, and can choose the wrong order."], "structure": {"cell": {"a": 8.232, "c": 12.042}, "sites": [["Y", "6c", 0, 0, 0.3437], ["Fe", "6c", 0, 0, 0.0946], ["Ni", "9d", 0.5, 0, 0.5], ["Ni", "18f", 0.2961, 0, 0], ["Ni", "18h", 0.1654, 0.8346, 0.1768]], "relaxed_in": "r²SCAN", "starting_structure": "a calculated one from the Alexandria database"}, "values": {"plasma_frequency_eV": 3.22, "rms_fermi_velocity_1e5_m_per_s": 2.26, "resistivity_times_mean_free_path_1e-16_ohm_m2": 15.0, "lowest_plasma_frequency_eV": 3.19, "highest_plasma_frequency_eV": 3.3, "resistivity_times_mean_free_path_along_best_axis_1e-16_ohm_m2": 12.7, "resistivity_times_mean_free_path_along_worst_axis_1e-16_ohm_m2": 16.4, "spin_polarisation_of_current_percent": 60}, "ground_state": {"method": "r²SCAN", "program": "dft", "energy_above_hull_meV_per_atom": 40, "magnetic_order": "ferromagnetic"}, "notes_on_the_results": {"notes": ["The plasma frequency is 3.19 eV in the ab plane and 3.30 along c, with a root mean square of 3.22.", "The resistivity times λ is 16.4 × 10⁻¹⁶ Ω m² in the ab plane and 12.7 along c, with a harmonic mean of 15.0.", "The mean plasma frequency is 2.89 eV for the majority spin and 1.43 eV for the minority spin, which add in squares. In these sums the two spins have 0.15 and 0.81 states per eV and atom, with root-mean-square velocities of 5.08 and 1.10 × 10⁵ m/s. With one relaxation time, the current's spin polarisation is 60%, in favour of the majority spin."]}, "run_times": {"this_property": ["r²SCAN single point with band energies, 25 runs (19 atoms, 400 k-points, spin-polarised): from 38 s (bands at 50 k-points) to 2.4 min (bands at 160 k-points) on 16 vCPUs, summing to 27 min.", "BoltzTraP2, band interpolation and Boltzmann transport, 5 runs (19 atoms, 24 bands): from 6 s (50 irreducible k-points) to 42 s (2,128 irreducible k-points) on 4 vCPUs (Intel Xeon), summing to 78 s.", "Together these used 7.2 vCPU-hours."]}}